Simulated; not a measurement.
{"formula": "La8P3OS4", "space_group": "R-3m", "property": "electric field gradients and quadrupole couplings", "method": {"name": "r²SCAN+rVV10", "program": "dft", "known_error": "In our tests on 74 crystals, 83 quadrupole couplings of various elements lay typically 10% from the measured ones, and within 25% four times in five, though small ones can be far off."}, "notes": ["The gradients are for atoms at rest. Vzz is the tensor's principal value of largest size. A coupling is the size of eQVzz/h, for the isotope's tabulated quadrupole moment Q (Stone, IAEA, INDC(NDS)-0833, 2021). A site's number counts its element's sites in the structure's order."], "caution": "Some of these results are doubtful; see the notes after them.", "structure": {"cell": {"a": 8.263, "c": 20.391}, "sites": [["La", "6c", 0, 0, 0.249], ["La", "18h", 0.1602, 0.8398, 0.5786], ["P", "9d", 0.5, 0, 0.5], ["O", "3b", 0, 0, 0.5], ["S", "3a", 0, 0, 0], ["S", "9e", 0.5, 0, 0]], "relaxed_in": "r²SCAN+rVV10", "starting_structure": "a calculated one from the Alexandria database"}, "values": {"sites": {"La1": {"Vzz_1e21_V_per_m2": 0.31, "asymmetry": 0.0, "Vzz_axis": "along c", "isotope": "139La", "quadrupole_coupling_size_MHz": 1.55, "highest_NQR_line_MHz": 0.333}, "La2": {"Vzz_1e21_V_per_m2": 10.2, "asymmetry": 0.02, "Vzz_axis": "along its bonds to O and S", "isotope": "139La", "quadrupole_coupling_size_MHz": 50.8, "highest_NQR_line_MHz": 10.9}, "P": {"Vzz_1e21_V_per_m2": -0.45, "asymmetry": 0.46}, "O": {"Vzz_1e21_V_per_m2": 0.34, "asymmetry": 0.0, "isotope": "17O", "quadrupole_coupling_size_MHz": 0.208, "highest_NQR_line_MHz": 0.062}, "S1": {"Vzz_1e21_V_per_m2": -0.65, "asymmetry": 0.0, "isotope": "33S", "quadrupole_coupling_size_MHz": 1.09, "highest_NQR_line_MHz": 0.544}, "S2": {"Vzz_1e21_V_per_m2": 0.8, "asymmetry": 0.83, "isotope": "33S", "quadrupole_coupling_size_MHz": 1.34, "highest_NQR_line_MHz": 0.744}}}, "ground_state": {"method": "r²SCAN+rVV10", "program": "dft", "energy_above_hull_meV_per_atom": 65, "magnetic_order": "none"}, "notes_on_the_results": {"notes": ["At La1, a coarser mesh of k-points changes the gradient by 6%.", "At P, O, S1 and S2, a coarser mesh of k-points may change the gradient by up to a quarter, or by 0.04 × 10²¹ V/m² where it is small.", "Where the asymmetry is near 1, Vzz's sign and axis say little."]}, "run_times": {"this_property": ["r²SCAN+rVV10 single point with electric field gradients, 2 runs (16 atoms): 11 s (8×8×8 k-mesh) and 24 s (6×6×6 k-mesh) on 16 vCPUs."]}}